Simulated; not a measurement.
{"formula": "MgGa9Al2", "space_group": "P6/mmm", "property": "Bader charges", "method": {"name": "r²SCAN, with Bader's analysis of an all-electron density by linearised augmented plane waves (LAPW), on the structure that was relaxed by PAW", "program": "The DFT code, after a first analysis in the DFT code", "known_error": "LAPW is used since a first analysis by PAW showed a very flat density between the atoms. There a small change of the density can create, remove or multiply the electrons outside the atoms, and the DFT code warns that even a small error or strain can change an atom's charge by over 1 e. We give no figure for LAPW's own error, and these values are for one functional, one volume and one k-mesh, and for its default basis. A larger basis can still change or remove a faint maximum."}, "notes": ["A Bader charge is not an oxidation state: in a salt it's usually smaller, and in an alloy it also counts how the atoms share the space.", "Our own script averages the atoms' charges, and gives any maximum of the density on a bond between two like atoms of a non-metal or metalloid to those atoms.", "Electrons between the atoms, as in an electride, count as an atom's unless the density has a maximum there."], "caution": "The crystal's structure or ground state is in some doubt; see the notes after the results.", "values": {"mean_charges_e": {"Mg": 1.46, "Ga": -0.33, "Al": 0.76}, "mean_basin_volumes_Å3": {"Mg": 7.8, "Ga": 19.9, "Al": 13.3}, "electrons_outside_the_atoms_per_formula_unit": 0.05}, "structure": {"cell": {"a": 9.165, "c": 2.944}, "sites": [["Mg", "1a", 0, 0, 0], ["Ga", "3f", 0.5, 0, 0], ["Ga", "6m", 0.1746, 0.3492, 0.5], ["Al", "2c", "1/3", "2/3", 0]], "relaxed_in": "r²SCAN", "starting_structure": "a calculated one from the Alexandria database"}, "ground_state": {"method": "r²SCAN", "program": "dft", "energy_above_hull_meV_per_atom": 144, "magnetic_order": "none"}, "notes_on_the_results": {"notes": ["The density has maxima away from the nuclei, whose 0.05 electrons per formula unit belong to no atom.", "The cell's one such maximum is faint: on the way to a nearby nucleus the density falls by only 0.064%. The charges of a formula unit's atoms add up to the electrons outside the atoms, and so depend on it too.", "No other run in this record confirms LAPW's figures.", "The remaining notes are on the crystal's structure and ground state.", "Another structure of this formula, one from Alexandria in space group P4/mmm, lies 28 meV per atom below the crystal."]}, "run_times": {"this_property": ["r²SCAN single point with Bader charges (12 atoms, 576 k-points): 36 s on 4 vCPUs (Intel Xeon).", "r²SCAN all-electron LAPW single point with Bader charges (12 atoms, 576 k-points): 3.0 min on 4 vCPUs (Intel Xeon).", "Together these used 14 vCPU-minutes."]}}